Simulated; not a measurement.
{"formula": "Mn6Ni16As7", "space_group": "Fm-3m", "property": "plasma frequency and Fermi velocity", "method": {"name": "r²SCAN", "program": "The DFT code and BoltzTraP2 26.3.1", "known_error": "In our tests on 28 metals, its plasma frequencies missed the measured ones by 13% in the median and were mostly too high, most of all in the magnets Fe and FeSn, at 1.7 and 2.6 times the measured."}, "notes": ["BoltzTraP2 interpolated the bands from 165 irreducible k-points. The sums over the Fermi surface are at 300 K, without spin–orbit coupling. The plasma frequency is Drude's, unscreened. All electrons are taken to have one mean free path λ, which isn't calculated. Correlations that make electrons heavier are left out.", "These are the figures of the magnetic order that is given, and can change much with that order.", "The remaining notes are on the crystal's structure and ground state.", "r²SCAN can give a metal moments that are too large, or that the real one lacks, and can choose the wrong order."], "caution": "The crystal's structure or ground state is in some doubt; see the notes after the results.", "values": {"plasma_frequency_eV": 2.26, "rms_fermi_velocity_1e5_m_per_s": 2.41, "resistivity_times_mean_free_path_1e-16_ohm_m2": 25.3, "spin_polarisation_of_current_percent": -1}, "structure": {"cell": {"a": 11.264}, "sites": [["Mn", "24e", 0.3138, 0, 0], ["Ni", "32f", 0.1178, 0.1178, 0.1178], ["Ni", "32f", 0.3343, 0.3343, 0.3343], ["As", "4a", 0, 0, 0], ["As", "24d", 0, 0.25, 0.25]], "relaxed_in": "r²SCAN", "starting_structure": "a measured one from the Crystallography Open Database"}, "ground_state": {"method": "r²SCAN", "program": "dft", "energy_above_hull_meV_per_atom": 4, "magnetic_order": "ferromagnetic", "kind_of_order_is_decided_in_this_method": false}, "notes_on_the_results": {"notes": ["The mean plasma frequency is 1.60 eV for the majority spin and 1.61 eV for the minority spin, which add in squares. In these sums the two spins have 0.13 and 0.29 states per eV and atom, with root-mean-square velocities of 3.07 and 2.06 × 10⁵ m/s. With one relaxation time, the current's spin polarisation is 1%, in favour of the minority spin.", "The remaining notes are on the crystal's structure and ground state.", "The magnetic order is undecided, since the lowest states are too close to rank with confidence."]}, "run_times": {"this_property": ["r²SCAN single point with band energies, 10 runs (29 atoms, 8×8×8 k-mesh, spin-polarised): from 51 s (bands at 16 k-points) to 3.2 min (bands at 160 k-points) on 16 vCPUs (AMD EPYC), summing to 22 min.", "BoltzTraP2, band interpolation and Boltzmann transport, 4 runs (29 atoms): from 8 s (21 bands, 35 irreducible k-points) to 14 s (21 bands, 165 irreducible k-points) on 4 vCPUs (Intel Xeon), summing to 41 s.", "Together these used 5.8 vCPU-hours."]}}